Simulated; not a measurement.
{"formula": "LaZn2Al3", "space_group": "P6/mmm", "property": "optical response and colour of a metal", "method": {"name": "r²SCAN", "program": "dft", "known_error": "In our tests on 21 metals, its reflectance near 633 nm missed the measured one by 4 percentage points in the median, but by 19 to 28 in copper, TiN and AuAl₂, and in an earlier test by 38 in VN."}, "notes": ["The spectrum is that of independent particles, without local fields or spin–orbit coupling. The free electrons' damping isn't calculated, but taken as 0.1 eV. The transitions between bands are smeared by 0.1 eV, and their lifetimes, which would smooth peaks and dips, are left out.", "A reflectance is a flat surface's at normal incidence, and the colour is that of its mirror reflection in daylight. They and ε are means over polarisations. The film is free-standing and has that mean ε, and the sunlight is AM1.5G. The sphere is far smaller than the wavelength, and a value for a range is a mean over photon energy.", "r²SCAN misplaces the f levels of La, so the transitions from or to them are unreliable.", "The lowest plasmon is taken as the first energy at which ε₁ rises through zero with an ε₂ under 2, or under 5 if that zero is sharp. The strongest peak of energy loss can lie far higher. Over 8 eV ε₁ often grazes zero, so the plasmon can be many eV wide, and another zero could have counted. Its energy hasn't been tested against measurement."], "values": {"unscreened_plasma_energy_of_free_electrons_eV": 6.0, "polarisation_of_plasmon_and_onset": "none, as they are those of the mean ε", "lowest_plasmon_eV": 13.36, "interband_onset_eV": null, "reflectance_percent": {"450 nm": 64, "550 nm": 65, "633 nm": 64, "650 nm": 64}, "permittivity_at_633_nm": {"ε1": -6.9, "ε2": 24}, "interband_ε2": {"0.5 eV": 55, "0.75 eV": 42, "1 eV": 37, "1.25 eV": 41, "1.5 eV": 33, "2 eV": 23, "3 eV": 16, "5 eV": 6.5}, "plasmonic_quality_−ε1/ε2_at_633_nm": 0.29, "colour_CIELAB": {"L*": 84, "a*": -1, "b*": 0, "C*": 1}, "sunlight_absorbed_by_an_opaque_piece_percent": 31, "daylight_through_a_10_nm_film_percent": 16, "width_of_hyperbolic_range_eV": 0.0, "absorption_of_a_small_sphere_in_water_um2_per_um3": {"400 to 700 nm": 12, "700 to 1350 nm": 3.8}, "mean_interband_ε2_from_800_to_2500_nm": 40}, "structure": {"cell": {"a": 5.611, "c": 4.184}, "sites": [["La", "1a", 0, 0, 0], ["Zn", "2c", "1/3", "2/3", 0], ["Al", "3g", 0.5, 0, 0.5]], "relaxed_in": "r²SCAN", "starting_structure": "a calculated one from the Alexandria database"}, "ground_state": {"method": "r²SCAN", "program": "dft", "energy_above_hull_meV_per_atom": 58, "magnetic_order": "none"}, "notes_on_the_results": {"notes": ["With the transitions between bands, the lowest plasmon lies at 13.36 eV, where the mean ε₁ rises through zero and ε₂, with the free electrons' part, is 0.34.", "The mean ε₂ of the transitions between bands is already over 1 at 0.3 eV, the lowest energy that is looked at, so no onset is given. A clear window, in which it stays under 1 just above the plasmon, is looked for only where the plasmon lies under 5 eV.", "At 633 nm, by axis, ε is −12 + 22i across c and 3.7 + 26i along c. Depending on the polarisation, it reflects 67% across c and 56% along c, a contrast of 11 points.", "The absorption of a small sphere of it in water has no strong, clear peak between 0.5 and 5 eV, but rises to 63 μm² per μm³ by 5 eV. The sphere's plasmon needs ε₁ near −3.5 and a small ε₂.", "From 1.77 eV to 2.24 eV, ε₁ is negative for one polarisation and positive for another. But to count as hyperbolic it has to be larger in size than ε₂ in both, and no such range is 0.05 eV wide. Within that stretch it comes nearest at 2.04 eV, where ε is −11 + 22i across c and 4.4 + 28i along c."]}, "run_times": {"this_property": ["r²SCAN single point with independent-particle optics (6 atoms, 704 k-points, 70 bands, k·p interpolation between the k-points): 38 s on 4 vCPUs (AMD EPYC)."]}}